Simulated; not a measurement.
{"material": "amorphous As₁₉Ge₆Te₆₈Se₇", "family": "selector and phase-change alloys", "design": {"base": "Te", "second": "Ge", "second_percent": 6, "third": "Se", "third_percent": 7, "fourth": "As", "fourth_percent": 19}, "nominal_atomic_percent": {"As": 19.0, "Ge": 6.0, "Se": 7.0, "Te": 68.0}, "method": "A learned potential (a NEP) cooled 6 melts of about 100 atoms (starting temperature 1200 K) at 0.7 K/ps, under 0.3 GPa, and another, PET-MAD, annealed them. r²SCAN+rVV10 then relaxed each glass's atoms and volume at 0 K. The melts were cooled under a load, which was chosen to bring six trial glasses near their measured densities. So fast a quench leaves more disorder than a real glass has, and the composition may really crystallise or unmix. VASP then calculated the cells in r²SCAN+rVV10 at one k-point, without spin. A cell counts as relaxed if no force is over 0.15 eV/Å. A learned potential proposes how the ions follow a strain or a field, and directions in which it slides are pinned. That can leave one cell's modulus a fifth too high. The moduli are Voigt's averages, an upper bound. Neighbours are counted within 0.4 Å of the sum of their covalent radii but not across four-membered rings, and their means are over the atoms. The mean bond length averages each kind of bond's median. The formation energy is from the elements' crystals and molecules, whose runs had their own cutoff and k-meshes, with no correction. The electrons' responses are plain r²SCAN's. The spectrum is of independent electrons on a finer mesh, with the empty bands raised by HSE06's shift. Tauc's line is fitted where α is 100,000 to 400,000 per cm. The index is at 1550 nm, from that spectrum alone. The index leaves out the defects' absorption, below the Tauc gap or under 0.25 eV in r²SCAN. A nearly gapless cell's index can be a fifth from the others'.", "check_against_measurements": {"summary": "Against measurements on chalcogenide films and glasses, this method's mean error, and its root-mean-square error in a change, were: density 3% low and 4% (32 cases, and 1 with no value); Young's modulus 14% low and 20% (32 cases); index 7% high and 11% (18 cases); dielectric constant κ 4% high and 24% (8 cases, and 2 with no value); Tauc gap 22% low and 29% (27 cases). Over amorphous materials of all sorts, they were 1% high and 2% for 50 bond lengths, and 1% high and 13% for 53 coordination numbers. Between like materials the Tauc gap did no better than predicting no change. There were too few cases to judge dielectric constant κ. No formation energy or thermal conductivity was compared.", "properties": {"density": {"bar": "met", "least_change_taken_as_resolved": "10%"}, "Young's modulus": {"bar": "missed, with an error in a change of 20%, against a bar of 13% and 44% for predicting no change", "least_change_taken_as_resolved": "22%"}, "refractive index": {"bar": "missed, with an error in a change of 11%, against a bar of 3.5% and 22% for predicting no change", "least_change_taken_as_resolved": "13%"}, "mean bond length": {"bar": "missed, with an error in a change of 2.7% among films, against a bar of 2% and 22% for predicting no change", "least_change_taken_as_resolved": "4%"}, "mean coordination number": {"bar": "missed, with an error in a change of 13% (15% among films), against a bar of 10% and 69% for predicting no change", "least_change_taken_as_resolved": "17%"}}, "failed": {"Tauc gap, between like materials": "an error in a change of 29%, against a bar of 9% and 24% for predicting no change"}}, "remarks": ["Tauc's line is fitted to the cells' mean r²SCAN spectrum of independent electrons, raised by that much, where α is 100,000 to 400,000 cm⁻¹."], "density_g_per_cm3": {"mean": 5.429, "standard_error": 0.01, "cells": 6}, "youngs_modulus_gpa": {"mean": 19.68, "standard_error": 0.437, "cells": 6}, "refractive_index": {"mean": 4.626, "standard_error": 0.058, "cells": 4}, "tauc_gap_ev": {"mean": 0.648, "standard_error": 0.011, "cells": 4}, "mean_coordination": {"mean": 2.42, "standard_error": 0.021, "cells": 6}, "mean_bond_length_angstrom": {"mean": 2.692, "standard_error": 0.006, "cells": 6}, "formation_energy_ev_per_atom": {"mean": 0.088, "standard_error": 0.002, "cells": 6}, "reuss_lower_bound_on_youngs_modulus_gpa": 18.05, "neighbours": {"As": {"As": {"number": 0.509, "median_distance_angstrom": 2.516}, "Ge": {"number": 0.158, "median_distance_angstrom": 2.489}, "Se": {"number": 0.351, "median_distance_angstrom": 2.42}, "Te": {"number": 1.982, "median_distance_angstrom": 2.658}}, "Ge": {"As": {"number": 0.5, "median_distance_angstrom": 2.489}, "Ge": {"number": 0.056, "median_distance_angstrom": 2.548}, "Se": {"number": 0.972, "median_distance_angstrom": 2.402}, "Te": {"number": 2.472, "median_distance_angstrom": 2.63}}, "Se": {"As": {"number": 0.952, "median_distance_angstrom": 2.42}, "Ge": {"number": 0.833, "median_distance_angstrom": 2.402}, "Te": {"number": 0.214, "median_distance_angstrom": 2.754}}, "Te": {"As": {"number": 0.554, "median_distance_angstrom": 2.658}, "Ge": {"number": 0.218, "median_distance_angstrom": 2.63}, "Se": {"number": 0.022, "median_distance_angstrom": 2.754}, "Te": {"number": 1.368, "median_distance_angstrom": 2.843}}}, "spectrum": {"note": "Near and below the gap it includes the defect states that so fast a quench leaves.", "photon_energy_ev": [0.1, 0.6, 1.1, 1.6, 2.1, 2.6, 3.1, 3.6], "epsilon_2": [0.0, 4.368, 7.509, 15.371, 18.37, 18.071, 15.319, 12.565]}, "notes_on_the_results": {"remarks": ["Cell 1 gave no response to a field. Its Born charges missed their sum rule by over 0.1 e an atom, as a stalled run's can, and it is left out.", "Cell 3 gave no response to a field. Its Born charges missed their sum rule by over 0.1 e an atom, as a stalled run's can, and it is left out.", "Cell 4 gave no response to a field. Its gap in r²SCAN is under 0.25 eV, which is too narrow for a finite field.", "HSE06's highest filled and lowest empty levels at Γ, which may be a defect's, lie 0.78, 0.62, 0.91, 0.39 eV apart in the cells. It puts the six levels on each side of the gap 0.31 eV further apart, on average, than r²SCAN does.", "The cells' own indices are 4.735, 4.573, 4.718, 4.523, and those cells' mean density is 5.435 g/cm³.", "These cells' mean spectrum absorbs at the index's wavelength (α is about 50,000 cm⁻¹), so that figure is the real part."]}, "run_times": ["melt and quench on a learned NEP in LAMMPS, and an anneal on PET-MAD-S 1.6, 6 runs (97 to 103 atoms): 969 to 1,977 s each on 4 vCPUs (AMD EPYC).", "r²SCAN+rVV10 relaxation in VASP, 6 runs (97 to 103 atoms): 747 to 3,334 s each on 16 vCPUs (AMD EPYC).", "r²SCAN response to a field in VASP, 3 runs (97 to 103 atoms): 3,437 to 6,489 s each on 16 vCPUs (AMD EPYC, Intel Xeon).", "r²SCAN+rVV10 elastic constants in VASP, 6 runs (97 to 103 atoms): 1,403 to 2,009 s each on 16 vCPUs (AMD EPYC, Intel Xeon).", "HSE06 levels in VASP, 4 runs (97 to 103 atoms): 189 to 329 s each on 16 vCPUs (AMD EPYC, Intel Xeon).", "r²SCAN optical spectrum in VASP, 4 runs (97 to 103 atoms): 540 to 1,028 s each on 16 vCPUs (AMD EPYC, Intel Xeon).", "r²SCAN+rVV10 force constants in VASP (103 atoms): 908 s on 16 vCPUs (AMD EPYC).", "r²SCAN response to a field in VASP, with no result: 145 s on 16 vCPUs (AMD EPYC)."]}